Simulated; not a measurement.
{"formula": "ZrGe", "space_group": "Pnma", "property": "orbital make-up of the electronic states", "method": {"name": "r²SCAN, with Löwdin's projections of the states", "program": "our DFT code", "known_error": "In our tests on 61 crystals, our DFT code and VASP agreed within 0.05 eV on a centre and 1 point on a share nine times in ten, but another choice of orbitals often changes a share by 10 to 60% of itself, and typically moves a centre by 0.1 eV, or by 0.3 for an early metal's d and 0.7 for a metal's p."}, "notes": ["Our DFT code projects the states on free atoms' orbitals, made orthogonal by Löwdin's method, and our own script averages over energy, so counts and shares are approximate.", "A shell's centre is the mean energy of the middle 80% of its filled states, over all its element's atoms, and its marks are the means around their 10% and 90% points. Its count includes its share of the bonds, so a formally empty shell has one too.", "Energies are from the Fermi level, and states are counted down to −17 eV. A shell may have gaps between its marks, so its centre is a mean and needn't be a level. Weight in a distant band can pull a mark far out, and the centre too.", "Densities of states are of both spins, and are converged to about 5%, except beside narrow peaks and in dips. Those at the Fermi level are averaged over about 0.1 eV, so beside a steep edge they take in its tail.", "The rest of the states lies in shells that aren't named, such as most elements' outer s, or in no orbital, as between the atoms. Most metals' empty p shells aren't projected on, so their neighbours' counts and shares take in part of that weight."], "structure": {"cell": {"a": 7.102, "b": 3.916, "c": 5.408}, "sites": [["Zr", "4c", 0.1773, 0.25, 0.1314], ["Ge", "4c", 0.0476, 0.25, 0.6532]], "relaxed_in": "r²SCAN", "starting_structure": "a calculated one from the Materials Project"}, "values": {"filled_shells": {"Zr 4d": {"electrons_per_atom": 3.2, "centre_eV": -2.37, "lower_mark_eV": -6.7, "upper_mark_eV": -0.6}, "Ge 4s": {"electrons_per_atom": 1.3, "centre_eV": -9.5, "lower_mark_eV": -11.5, "upper_mark_eV": -6.0}, "Ge 4p": {"electrons_per_atom": 2.9, "centre_eV": -3.59, "lower_mark_eV": -6.9, "upper_mark_eV": -1.6}}, "states_at_the_fermi_level_per_eV_per_atom": 0.17, "mean_states_per_eV_per_atom_in_ranges_from_the_fermi_level": {"−1.5 to 0 eV": 0.43, "−0.3 to 0 eV": 0.22, "0 to 0.3 eV": 0.23, "0 to 1.5 eV": 0.52}, "shares_at_the_fermi_level_percent": {"Zr 4d": 80, "Ge 4p": 14, "Ge 4s": 2, "the rest": 4}, "states_at_the_fermi_level_per_eV_per_atom_of_its_element": {"Zr 4d": 0.28, "Ge 4s": 0.005, "Ge 4p": 0.048}}, "ground_state": {"method": "r²SCAN", "program": "our DFT code", "energy_above_hull_meV_per_atom": 0, "magnetic_order": "none"}, "notes_on_the_results": {"notes": ["Within 1.5 eV of the Fermi level the density of states, per eV and atom and averaged over about 0.1 eV, is highest (0.76) at +1.35 eV. Within 1.5 eV of the Fermi level it is lowest (0.14) at −0.05 eV."]}, "run_times": {"this_property": ["Our DFT code, r²SCAN single point with density of states (8 atoms, 315 k-points, 2,040-point k-mesh for the density of states): 14 s on 16 vCPUs (AMD EPYC)."]}}